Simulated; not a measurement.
{"formula": "NdCuOSe", "space_group": "P4/nmm", "property": "effective masses", "method": {"name": "r²SCAN without spin–orbit coupling or phonons, as the bare bands' conductivity masses, averaged over each edge's carriers at 300 K", "program": "Our DFT code and BoltzTraP2 26.3.1", "known_error": "We have no test with 4f electrons in the core, and in our tests against HSE06 with spin–orbit coupling, r²SCAN's mean masses were 8% off for the electrons of 12 semiconductors and 13% off for the holes of nine, which were mostly too light."}, "notes": ["A carrier's mass is the harmonic mean over directions.", "The distance to the next band is the least at one k-point, among the states within 0.1 eV of the edge.", "Real 4f levels, which are left out, can lie within the gap, and then take the place of a band edge.", "The remaining notes are on the crystal's structure and ground state.", "Nd is calculated as trivalent, with its 4f electrons held in the core, so their moment and levels are left out. Its PAW file is pslibrary's, regenerated with an added f projector that was set by agreement with VASP.", "r²SCAN puts Cu's and Ag's filled d levels too high, so such a compound's gap is typically 0.6 to 1.1 eV too narrow, and can close."], "values": {"electron_mass_mₑ": 0.31, "electron_masses_by_direction_mₑ": {"in the ab plane": 0.28, "along c": 0.42}, "electron_density_of_states_mass_mₑ": 0.3, "effective_density_of_conduction_states_at_300_K_per_cm3": 4.2e+18, "conduction_bottom_at": "Γ", "distance_to_the_next_conduction_band_eV": 0.33, "hole_mass_mₑ": 0.96, "hole_masses_by_direction_mₑ": {"in the ab plane": 0.7, "along c": 3.8}, "hole_density_of_states_mass_mₑ": 2.3, "effective_density_of_valence_states_at_300_K_per_cm3": 9e+19, "valence_top_at": "Γ", "distance_to_the_next_valence_band_eV": 0.0}, "structure": {"origin_choice": 2, "cell": {"a": 3.997, "c": 8.78}, "sites": [["Nd", "2c", 0.25, 0.25, 0.3628], ["Cu", "2a", 0.75, 0.25, 0], ["O", "2b", 0.75, 0.25, 0.5], ["Se", "2c", 0.25, 0.25, 0.8279]], "relaxed_in": "r²SCAN", "starting_structure": "a calculated one, made by putting other elements into a structure from the Materials Project or the Crystallography Open Database and relaxing it with the learned potential PET-OMat"}, "ground_state": {"method": "r²SCAN", "program": "our DFT code", "energy_above_hull_meV_per_atom": 0, "magnetic_order_without_4f_moments": "none"}, "notes_on_the_results": {"notes": ["Two bands meet at the valence top, to within 5 meV."]}, "run_times": {"this_property": ["Our DFT code, r²SCAN single point with band energies, 4 runs (8 atoms, 64 k-points): from 8 s (bands at 1 k-point) to 25 s (bands at 148 k-points) on 4 vCPUs (Intel Xeon), summing to 60 s.", "Our DFT code, r²SCAN single point with band energies, 3 runs (8 atoms, 64 k-points): from 5 s (bands at 220 k-points) to 18 s (bands at 320 k-points) on 16 vCPUs (Intel Xeon), summing to 34 s.", "BoltzTraP2, band interpolation and Boltzmann transport (8 atoms, 4 bands, 575 irreducible k-points): 23 s on 4 vCPUs (AMD EPYC).", "Together these used 15 vCPU-minutes."]}}